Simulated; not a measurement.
{"formula": "Bi2ZnZrO6", "space_group": "R3", "property": "spin–orbit splittings at the band edges", "method": {"name": "r²SCAN with spin–orbit coupling", "program": "dft", "known_error": "In our tests on 11 semiconductors with no atom heavier than tellurium, r²SCAN's split-off energies were typically 5% under the measured ones (in Carrier and Wei, arXiv:cond-mat/0403409), while its gaps are usually too narrow, and its spin splittings have had only one test against measurement (Sakano et al., arXiv:1205.3005)."}, "notes": ["The bands, and so the gap, were made self-consistent with spin–orbit coupling, with no atom moved.", "Coordinates of k are in the reciprocal axes of the conventional cell.", "The remaining notes are on the crystal's structure and ground state.", "With spin–orbit coupling a gap in r²SCAN is usually too narrow, so it needn't be nearer the real one than the gap without."], "values": {"r²SCAN_gap_without_the_coupling_eV": 3.47, "r²SCAN_gap_with_the_coupling_eV": 3.03, "valence_top_at": "near k = (0.12, 0.19, 0.81)", "conduction_bottom_at": "near k = (0.53, −0.42, 1.03)", "valence_spin_splitting_meV": 7, "conduction_spin_splitting_meV": 240, "conduction_spin_splitting_coefficient_α_eV_Å": 1.0}, "structure": {"cell": {"a": 5.761, "c": 14.417}, "sites": [["Bi", "3a", 0, 0, 0], ["Bi", "3a", 0, 0, 0.4999], ["Zn", "3a", 0, 0, 0.2215], ["Zr", "3a", 0, 0, 0.7154], ["O", "9b", 0.0991, 0.3549, 0.7763], ["O", "9b", 0.0974, 0.7345, 0.2766]], "relaxed_in": "r²SCAN", "starting_structure": "a calculated one from the Alexandria database"}, "ground_state": {"method": "r²SCAN", "program": "dft", "energy_above_hull_meV_per_atom": 74, "magnetic_order": "none"}, "notes_on_the_results": {"notes": ["Without the coupling, neither edge is a threefold level that lies clear of the other bands, so no split-off energy is given.", "Spins at the valence edge: the band's two branches lie 7.4 meV apart. The edge is a valley away from the k-points at which time reversal makes them meet, so it has no linear coefficient.", "Spins at the conduction edge: the band's two branches lie 243 meV apart. The edge lies 0.127 Å⁻¹ from the zone-boundary point k = (0, 0.5, 1), where time reversal makes them meet, and 66 meV lower than the band there. Near that point they part by 2αk, with a linear coefficient α of 1.01 eV Å roughly along [1 0 0], 0.20 roughly along [2 3 1], and next to nothing at right angles to both. The spins keep mostly to one axis, along [0 1 −2]. Their component along it makes up 96% of their squared length, with each direction of k weighted by its splitting squared. The points that are equivalent to it, or nearly, have other axes, and over them all the share is 92%. Rashba's pattern makes up 55% of the spins' squared length, with the same weights.", "The remaining notes are on the crystal's structure and ground state.", "Without spin–orbit coupling, a wide gap in r²SCAN of an oxide of Bi is typically within about 10% of the measured edge of absorption."]}, "run_times": {"this_property": ["r²SCAN+SOC single point with band energies (10 atoms, 4×4×4 k-mesh, with a search for the band edges over many further k-points): 23 s on 16 vCPUs (AMD EPYC)."]}}